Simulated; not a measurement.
{"formula": "MgFeB4", "space_group": "Cmmm", "property": "plasma frequency and Fermi velocity", "method": {"name": "r²SCAN", "program": "The DFT code and BoltzTraP2 26.3.1", "known_error": "In our tests on 28 metals, its plasma frequencies missed the measured ones by 13% in the median and were mostly too high, most of all in the magnets Fe and FeSn, at 1.7 and 2.6 times the measured."}, "notes": ["These are the figures of the magnetic order that is given, and can change much with that order.", "The remaining notes are on the crystal's structure and ground state.", "r²SCAN puts the magnetic metals Cr, Fe and Co too low in energy beside many of their compounds, so one that has been made can seem unstable, most of all where that element is among its competing phases.", "r²SCAN can give a metal moments that are too large, or that the real one lacks, and can choose the wrong order."], "caution": "Some of these results are doubtful; see the notes after them.", "values": {"plasma_frequency_eV": null, "rms_fermi_velocity_1e5_m_per_s": null, "resistivity_times_mean_free_path_1e-16_ohm_m2": null}, "structure": {"cell": {"a": 7.062, "b": 9.103, "c": 3.167}, "sites": [["Mg", "4i", 0, 0.1981, 0], ["Fe", "4g", 0.3297, 0, 0], ["B", "4h", 0.1252, 0, 0.5], ["B", "4j", 0, 0.4066, 0.5], ["B", "8q", 0.2248, 0.342, 0.5]], "relaxed_in": "r²SCAN", "starting_structure": "a calculated one, made by putting other elements into a structure from the Materials Project or the Crystallography Open Database and relaxing it with the learned potential PET-OMat"}, "ground_state": {"method": "r²SCAN", "program": "dft", "energy_above_hull_meV_per_atom": 8, "magnetic_order": "antiferromagnetic"}, "notes_on_the_results": {"notes": ["BoltzTraP2 interpolated the bands from 3276 irreducible k-points. The sums over the Fermi surface are at 300 K, without spin–orbit coupling. The plasma frequency is Drude's, unscreened. All electrons are taken to have one mean free path λ, which isn't calculated. Correlations that make electrons heavier are left out. The figures below failed a check, so they are only a guide, and aren't given as values.", "The plasma frequency is 0.64 eV along b, 0.51 along a and 0.25 along c, with a root mean square of 0.50. The root-mean-square velocity is 2.61 × 10⁵ m/s. On their own k-mesh, these sums have 0.012 states per eV and atom at the Fermi level.", "The resistivity times λ is 370 × 10⁻¹⁶ Ω m² along b, 538 along a and 1800 along c, with a harmonic mean of 585. A product of over 999 isn't given as a value, since it is only rough, and the k-mesh's noise can make it far too low.", "With under 0.02 states per eV and atom at the Fermi level the sums are unsure, since the k-meshes may miss or misjudge such small pockets of carriers.", "The remaining notes are on the crystal's structure and ground state.", "The crystal lies 8 meV per atom above another structure of this formula, one from OQMD in space group Pbam."]}, "run_times": {"this_property": ["r²SCAN single point with band energies, 14 runs (24 atoms, 512 k-points, spin-polarised): from 24 s (bands at 76 k-points) to 99 s (bands at 656 k-points) on 16 vCPUs (AMD EPYC), summing to 12 min.", "BoltzTraP2, band interpolation and Boltzmann transport, 4 runs (24 atoms, 10 bands): from 3 s (197 irreducible k-points) to 9 s (1,200 irreducible k-points) on 4 vCPUs (Intel Xeon), summing to 20 s.", "BoltzTraP2, band interpolation and Boltzmann transport (24 atoms, 10 bands, 3,276 irreducible k-points): 46 s on 32 vCPUs (AMD EPYC).", "Together these used 3.7 vCPU-hours."]}}